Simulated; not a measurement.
{"formula": "Cu6OF11", "space_group": "P1", "property": "electric field gradients and quadrupole couplings", "method": {"name": "r²SCAN", "program": "dft", "known_error": "In our tests on 74 crystals, none a known magnet or with a U, 83 quadrupole couplings lay typically 10% from the measured ones, but small ones can be far off, and in four salts with nearly degenerate d orbitals Fe's Mössbauer splittings were mostly 1.6 to 3 times too large."}, "notes": ["The gradients are for atoms at rest. Vzz is the tensor's principal value of largest size. A coupling is the size of eQVzz/h, for the isotope's tabulated quadrupole moment Q (Stone, IAEA, INDC(NDS)-0833, 2021). A site's number counts its element's sites in the structure's order.", "The gradients are those of the magnetic state, whose order, uneven filling of the orbitals or slight distortion can give a site a gradient or an asymmetry that the structure's symmetry forbids. Where it makes a site's atoms differ, the largest is given. An NQR line leaves out the hyperfine field of that order, which would split it.", "The remaining notes are on the crystal's structure and ground state.", "r²SCAN can choose the wrong magnetic order, or give one to a crystal that really has none."], "caution": "Some of these results are doubtful; see the notes after them.", "structure": {"cell": {"a": 3.218, "b": 6.539, "c": 10.141, "alpha": 71.06, "beta": 84.96, "gamma": 84.87}, "sites": [["Cu", "1a", 0, 0, 0], ["Cu", "1a", 0.02, 0.3378, 0.329], ["Cu", "1a", 0.0201, 0.6614, 0.6825], ["Cu", "1a", 0.4889, 0.5051, 0.9881], ["Cu", "1a", 0.5131, 0.1687, 0.6657], ["Cu", "1a", 0.5297, 0.8339, 0.3385], ["O", "1a", 0.5074, 0.6123, 0.7985], ["F", "1a", 0.0341, 0.7054, 0.0031], ["F", "1a", 0.0576, 0.3751, 0.6683], ["F", "1a", 0.0697, 0.039, 0.3405], ["F", "1a", 0.4604, 0.0615, 0.864], ["F", "1a", 0.4696, 0.3986, 0.1882], ["F", "1a", 0.5162, 0.7308, 0.5372], ["F", "1a", 0.5484, 0.9385, 0.1396], ["F", "1a", 0.5635, 0.2774, 0.4672], ["F", "1a", 0.9469, 0.2978, 0.9908], ["F", "1a", 0.9736, 0.9658, 0.6632], ["F", "1a", 0.9863, 0.6307, 0.3294]], "relaxed_in": "r²SCAN", "starting_structure": "a calculated one from the Materials Project"}, "values": {"sites": {"Cu1": {"Vzz_1e21_V_per_m2": -20.9, "asymmetry": 0.08, "Vzz_axis": "at 88° to its shortest bond (to F)", "isotope": "63Cu", "quadrupole_coupling_size_MHz": 111, "highest_NQR_line_MHz": 55.6}, "Cu2": {"Vzz_1e21_V_per_m2": -20.7, "asymmetry": 0.04, "Vzz_axis": "at 88° to its shortest bond (to F)", "isotope": "63Cu", "quadrupole_coupling_size_MHz": 110, "highest_NQR_line_MHz": 55.0}, "Cu3": {"Vzz_1e21_V_per_m2": -4.23, "asymmetry": 0.19, "Vzz_axis": "at 84° to its shortest bond (to F)", "isotope": "63Cu", "quadrupole_coupling_size_MHz": 22.5, "highest_NQR_line_MHz": 11.3}, "Cu4": {"Vzz_1e21_V_per_m2": -18.2, "asymmetry": 0.31, "Vzz_axis": "at 89° to its shortest bond (to O)", "isotope": "63Cu", "quadrupole_coupling_size_MHz": 97.0, "highest_NQR_line_MHz": 49.3}, "Cu5": {"Vzz_1e21_V_per_m2": -20.3, "asymmetry": 0.03, "Vzz_axis": "at 88° to its shortest bond (to F)", "isotope": "63Cu", "quadrupole_coupling_size_MHz": 108, "highest_NQR_line_MHz": 54.0}, "Cu6": {"Vzz_1e21_V_per_m2": -20.4, "asymmetry": 0.0, "Vzz_axis": "at 89° to its shortest bond (to F)", "isotope": "63Cu", "quadrupole_coupling_size_MHz": 108, "highest_NQR_line_MHz": 54.2}, "O": {"Vzz_1e21_V_per_m2": -18.2, "asymmetry": 0.33, "isotope": "17O", "quadrupole_coupling_size_MHz": 11.2, "highest_NQR_line_MHz": 3.3}, "F1": {"Vzz_1e21_V_per_m2": 12.2, "asymmetry": 0.8}, "F2": {"Vzz_1e21_V_per_m2": 12.6, "asymmetry": 0.73}, "F3": {"Vzz_1e21_V_per_m2": 12.0, "asymmetry": 0.77}, "F4": {"Vzz_1e21_V_per_m2": 11.9, "asymmetry": 0.83}, "F5": {"Vzz_1e21_V_per_m2": 11.6, "asymmetry": 0.83}, "F6": {"Vzz_1e21_V_per_m2": -11.0, "asymmetry": 0.88}, "F7": {"Vzz_1e21_V_per_m2": 11.5, "asymmetry": 0.84}, "F8": {"Vzz_1e21_V_per_m2": 11.9, "asymmetry": 0.78}, "F9": {"Vzz_1e21_V_per_m2": 12.7, "asymmetry": 0.74}, "F10": {"Vzz_1e21_V_per_m2": 12.3, "asymmetry": 0.74}, "F11": {"Vzz_1e21_V_per_m2": 11.8, "asymmetry": 0.81}}}, "ground_state": {"method": "r²SCAN", "program": "dft", "energy_above_hull_meV_per_atom": 40, "magnetic_order": "ferrimagnetic", "kind_of_order_is_decided_in_this_method": false}, "notes_on_the_results": {"notes": ["By Löwdin's projections, Cu1's d orbitals hold 9.18 electrons, and dxy + dx²−y² − (dxz + dyz)/2 − dz² is −0.71, with z along the axis of Vzz; Cu2's d orbitals hold 9.18 electrons, and dxy + dx²−y² − (dxz + dyz)/2 − dz² is −0.72, with z along the axis of Vzz; Cu6's d orbitals hold 9.18 electrons, and dxy + dx²−y² − (dxz + dyz)/2 − dz² is −0.72, with z along the axis of Vzz. These counts move charge from anions to cations, so they compare only between sites with like neighbours, and to about 0.03 electron. A positive imbalance makes Vzz more positive, but uneven p orbitals, which aren't counted, often outweigh it.", "Where the asymmetry is near 1, Vzz's sign and axis say little.", "The remaining notes are on the crystal's structure and ground state.", "The magnetic order is undecided, since the lowest states are too close to rank with confidence.", "Without a U, the gap in r²SCAN of a compound with moments on an open d shell can be several times too narrow."]}, "run_times": {"this_property": ["r²SCAN single point with electric field gradients (18 atoms, 216 k-points, spin-polarised): 2.0 min on 16 vCPUs (AMD EPYC).", "r²SCAN single point (18 atoms, 216 k-points, spin-polarised): 2.4 min on 16 vCPUs (AMD EPYC).", "Together these used 71 vCPU-minutes."]}}